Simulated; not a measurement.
{"formula": "La4RuAg", "space_group": "C2/c", "property": "Mössbauer parameters", "of": {"nucleus": "99Ru"}, "method": {"name": "r²SCAN", "program": "dft", "known_error": "In our tests its isomer shifts missed 11 measured ones by 0.06 mm/s on average, of a range of 1.9."}, "notes": ["The parameters are for atoms at rest. Velocities are for the γ ray of 89.4 keV. The coupling is eQVzz, for the excited level's tabulated quadrupole moment Q of +231 mb (Stone, IAEA, INDC(NDS)-0833, 2021).", "The isomer shift is against Ru metal, from the density at the nucleus by a straight line that is fitted to the measured shifts of 11 sites. Four of those are complex ions, which we calculated in salts of our own choice. We haven't compared this nucleus's calculated couplings with measured ones."], "caution": "The crystal's structure or ground state is in some doubt; see the notes after the results.", "values": {"sites": {"Ru": {"isomer_shift_mm_per_s": 0.32, "quadrupole_coupling_mm_per_s": -0.68, "Vzz_1e21_V_per_m2": -8.83, "asymmetry": 0.54, "Vzz_axis": "at 90° to its shortest bond (to La)"}}}, "structure": {"cell": {"a": 9.378, "b": 14.822, "c": 7.052, "beta": 126.3}, "sites": [["La", "8f", 0.1599, 0.2169, 0.163], ["La", "8f", 0.2337, 0.0359, 0.7418], ["Ru", "4e", 0, 0.0982, 0.25], ["Ag", "4e", 0, 0.6215, 0.25]], "relaxed_in": "r²SCAN", "starting_structure": "a calculated one from the Alexandria database"}, "ground_state": {"method": "r²SCAN", "program": "dft", "energy_above_hull_meV_per_atom": 80, "magnetic_order": "none"}, "notes_on_the_results": {"notes": ["By Löwdin's projections, Ru's d orbitals hold 7.49 electrons, and dxy + dx²−y² − (dxz + dyz)/2 − dz² is −0.07, with z along the axis of Vzz. These counts move charge from anions to cations, so they compare only between sites with like neighbours, and to about 0.03 electron. A positive imbalance makes Vzz more positive, but uneven p orbitals, which aren't counted, often outweigh it.", "The remaining notes are on the crystal's structure and ground state.", "Another structure of this formula, one from Alexandria in space group F-43m, lies 61 meV per atom below the crystal."]}, "run_times": {"this_property": ["r²SCAN single point with electric field gradients, 2 runs (12 atoms): 30 s (252 k-points) and 37 s (504 k-points) on 16 vCPUs (Intel Xeon).", "r²SCAN single point (12 atoms, 252 k-points): 50 s on 16 vCPUs (Intel Xeon).", "Together these used 31 vCPU-minutes."]}}